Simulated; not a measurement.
{"formula": "MnBr2·4H2O", "space_group": "P2_1/c", "property": "relaxed structure and formation energy", "method": {"name": "r²SCAN+U+rVV10 (U = 1.7 eV on Mn)", "program": "dft", "known_error": "On molecular and organic crystals with hydrogen in our tests, none with a Hubbard U, it put 14 formation energies 0.1 eV per atom below their measured enthalpies, and made volumes 5% too small, on average. Its competing phases and elements may have used any of our builds. Put on one zero, their energies agreed within 0.13 meV per atom in nine of ten, but about one magnetic run in fifty ended in another state."}, "notes": ["The hull is built from a list of measured and predicted phases of these elements, in the same method. Most of those were relaxed by a learned potential and then loosely by DFT, which in a few left the potential's cell as it was.", "The energies of the metals with a U, and of O₂, F₂ and Cl₂, each have a shift that is fitted to measured formation enthalpies.", "The formation energy leaves out zero-point energy, which matters with so much hydrogen.", "A label such as O1 counts that element's sites, in the structure's order.", "Our list of phases has no other structure of this formula, so none was compared.", "In our tests on oxides of divalent Mn or Ni, the gap in r²SCAN with a U was mostly too narrow, by up to 1.8 eV.", "r²SCAN+U+rVV10 can choose the wrong magnetic order, or give one to a crystal that really has none."], "caution": "Some of these results are doubtful; see the notes after them.", "structure": {"cell": {"a": 6.191, "b": 9.553, "c": 12.158, "beta": 110.39}, "sites": [["Mn", "4e", 0.2525, 0.1603, 0.2383], ["O", "4e", 0.0413, 0.6134, 0.1994], ["O", "4e", 0.168, 0.5325, 0.6401], ["O", "4e", 0.4767, 0.7235, 0.3309], ["O", "4e", 0.4873, 0.0211, 0.3666], ["H", "4e", -0.0087, 0.1495, 0.3804], ["H", "4e", 0.0133, 0.5695, 0.6023], ["H", "4e", 0.0615, 0.513, 0.1906], ["H", "4e", 0.2713, 0.5787, 0.6067], ["H", "4e", 0.3208, 0.6877, 0.2888], ["H", "4e", 0.3796, 0.5463, 0.0658], ["H", "4e", 0.4883, 0.1956, 0.087], ["H", "4e", 0.4904, 0.5798, 0.8539], ["Br", "4e", 0.0363, 0.6901, 0.9375], ["Br", "4e", 0.355, 0.1349, 0.8923]], "relaxed_in": "r²SCAN+U+rVV10 (U = 1.7 eV on Mn)", "before_relaxation": {"source": "a measured one from the Crystallography Open Database", "space_group": "P2_1/c", "cell": {"a": 6.316, "b": 9.824, "c": 12.324, "beta": 110.94}, "sites": [["Mn", "4e", 0.2489, 0.1641, 0.234], ["O", "4e", 0.0259, 0.6107, 0.2011], ["O", "4e", 0.1709, 0.5234, 0.6334], ["O", "4e", 0.4848, 0.7204, 0.3328], ["O", "4e", 0.4938, 0.0315, 0.3649], ["H", "4e", 0.0196, 0.1667, 0.3889], ["H", "4e", 0.0437, 0.5592, 0.6018], ["H", "4e", 0.0667, 0.5284, 0.2137], ["H", "4e", 0.2778, 0.5692, 0.6008], ["H", "4e", 0.3393, 0.706, 0.291], ["H", "4e", 0.3513, 0.553, 0.0546], ["H", "4e", 0.4626, 0.1923, 0.0806], ["H", "4e", 0.492, 0.5384, 0.8717], ["Br", "4e", 0.0356, 0.6922, 0.9391], ["Br", "4e", 0.3497, 0.1365, 0.8861]]}}, "values": {"formation_energy_eV_per_atom": -1.139, "energy_above_hull_meV_per_atom": 0, "band_gap_eV": 4.12, "gap_is_direct": false, "least_direct_gap_eV": 4.15, "density_g_per_cm3": 2.83, "volume_Å3_per_atom": 11.23, "magnetic_order": "antiferromagnetic", "kind_of_order_is_decided_in_this_method": false, "net_moment_μB_per_formula_unit": 0.0, "dimensions_of_bonding": 0, "is_polar": false, "nearest_neighbours_Å": {"O–H": 0.97, "Mn–O": 2.16, "H–Br": 2.29}, "neighbours": {"Mn": "4 O at 2.16 to 2.24 Å and 2 Br at 2.63 and 2.67 Å [MnO₄Br₂ octahedron, angles 81 to 96°]", "O1, O2, O3 and O4": "2 H at 0.97 to 0.98 Å (103 to 109° apart) and 1 Mn at 2.16 to 2.24 Å", "H1, H2, H3, H4 and H7": "1 O at 0.97 to 0.98 Å, facing 1 Br at 2.29 to 2.43 Å (O–H···Br 147 to 172°)", "H5 and H8": "1 O at 0.98 Å, facing 1 O at 1.84 to 1.90 Å (O–H···O 174 to 176°)", "H6": "1 O at 0.97 Å, facing 1 Br at 2.56 Å (O–H···Br 159°)", "Br1 and Br2": "1 H at 2.29 to 2.31 Å (bonded to another atom) and 1 Mn at 2.63 to 2.67 Å"}, "lowest_mixture_of_other_formulas": [{"formula": "MnBr2·2H2O", "space_group": "C2/m", "share_of_atoms": 0.6, "formation_energy_eV_per_atom": -1.158, "structure_is_from": "the Materials Project"}, {"formula": "H2O", "space_group": "R-3", "share_of_atoms": 0.4, "formation_energy_eV_per_atom": -1.085, "structure_is_from": "the Materials Project"}], "energy_above_that_mixture_meV_per_atom": -10}, "measured": ["The calculation began from the structure of COD 2106728 (Sudarsanan, Acta Crystallographica B 31, 2720, 1975).", "Measured: formation enthalpy -1539 kJ/mol for MnBr2(H2O)4 (monoclinic, 298 K).", "Measured: formation enthalpy -367.5 kcal/mol for MnBr2(H2O)4 (298 K)."], "notes_on_the_results": {"notes": ["DFT reaches this structure both by itself and after a learned potential has taken the relaxation's first steps. No distortion of lower symmetry was looked for, except any that an order of spins or orbitals brings, so the crystal may be unstable against one.", "The lowest orders that were compared lie within 1 meV per magnetic atom of each other, so in this method the crystal would order only below about 10 K, if at all, unless other pairs of spins couple more strongly.", "Its volume ends 6% smaller than in the measured structure from which it began. The calculation leaves out thermal and zero-point expansion.", "The strongest bonds, judged by their lengths, form separate MnO₄H₈Br₂ groups, and the shortest contact between those is O–H at 1.84 Å. Between atoms other than H it is O–O at 2.82 Å.", "The formation energy is relative to Mn's fitted energy, O₂'s fitted energy, H₂ molecules and solid Br₂.", "The relaxed crystal is itself among the listed phases, one from the Materials Project, and the Materials Project or the COD lists a sample in its space group.", "The magnetic order is undecided, since the lowest states are too close to rank with confidence.", "The gap depends on the order: in r²SCAN+U+rVV10 and on the same k-points, another state, with a net moment of 2.5 μB per formula unit, has a gap that is 0.22 eV narrower.", "Occupations of the d shells' natural orbitals, out of 1 for each spin, with U = 1.7 eV on Mn: Mn, majority 1.00 × 3, 0.99 × 2 and minority 0.09, 0.08, 0.02 × 2, 0.01.", "The band gap is indirect, from the zone-boundary point k = (0.5, 0, 0) to Γ. The least direct gap lies at Γ. Here k is in the reciprocal axes of the conventional cell."]}, "run_times": {"relaxation_and_ground_state": ["The learned potential PET-OMat, first guess at the structure, which DFT may not use (60 atoms): 25 s on 4 vCPUs (AMD EPYC).", "r²SCAN+U+rVV10 single point, 18 runs (spin-polarised): from 5 s to 47 s (both of those: 60 atoms, 12 k-points, light settings) on 16 vCPUs, summing to 4.7 min.", "r²SCAN+U+rVV10 relaxation, 5 runs (60 atoms, spin-polarised): from 13 s (12 k-points, 7 steps) to 43 s (60 k-points, 2 steps) on 16 vCPUs (AMD EPYC), summing to 2.2 min.", "r²SCAN+U+rVV10 single point with band energies, 2 runs (60 atoms, 60 k-points, spin-polarised): 44 s (bands at 26 k-points) and 64 s (bands at 58 k-points) on 16 vCPUs (AMD EPYC).", "Together these used 2.3 vCPU-hours."]}}